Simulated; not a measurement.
{"formula": "CuInSeS", "space_group": "Cc", "property": "Seebeck coefficient against doping and temperature", "of": {"carriers": "electrons"}, "method": {"name": "Boltzmann equation at a constant relaxation time, on HSE06's bands with spin–orbit coupling, as our own script fitted them to its levels and r²SCAN's", "program": "The DFT code and BoltzTraP2 26.3.1", "known_error": "In our tests on 16 doped crystals with gaps under 1 eV in r²SCAN, it missed 66 measured coefficients by 20 μV/K in the median, and nine in ten by under 70."}, "notes": ["BoltzTraP2 interpolated the bands from 508 k-points that symmetry leaves distinct, and misses further points near the edges by about 2 meV.", "Each mass is that of one parabolic band with as many electrons and the same conductivity or Seebeck coefficient.", "The values without an axis are for grains of all orientations side by side. In so low a symmetry the axes are the conductivity's principal ones, which are found anew at each doping and temperature.", "While one sign of carrier conducts, the coefficient depends on how the relaxation time changes with energy, and not on its length. The second set of values has scattering in proportion to the density of states, which in doped crystals missed measurements by more, nearly always falling short, and sometimes had the wrong sign.", "The highest power factor is sought among the dopings of 10¹⁷ to 10²¹ per cm³ that give the coefficient the carriers' own sign, and leave the Fermi level within 0.5 eV of the gap.", "Doping only moves the Fermi level in the static crystal's bands, which is crude at 10²¹ per cm³. Phonon drag and polarons are left out, and whether the crystal can be so doped or so heated isn't calculated.", "The remaining notes are on the crystal's structure and ground state.", "r²SCAN puts Cu's and Ag's filled d levels too high, so such a compound's gap is typically 0.6 to 1.1 eV too narrow, and can close."], "caution": "Some of these results are doubtful; see the notes after them.", "values": {"net_doping_per_cm3": [1e+18, 1e+19, 1e+20, 1e+21], "seebeck_coefficient_microvolt_per_K": {"300 K": [-226, -79, -23, null], "600 K": [-318, -143, -47, null], "900 K": [-375, -192, -70, null]}, "seebeck_coefficient_with_scattering_by_density_of_states_microvolt_per_K": {"300 K": [-175, -42, -3, null], "600 K": [-258, -88, -7, null], "900 K": [-309, -128, -14, null]}, "seebeck_coefficient_by_axis_microvolt_per_K": {"best conducting": {"300 K": [-225, -79, -23, null], "600 K": [-317, -143, -47, null], "900 K": [-375, -193, -70, null]}, "second": {"300 K": [-226, -79, -24, null], "600 K": [-318, -143, -47, null], "900 K": [-375, -193, -70, null]}, "third": {"300 K": [-226, -79, -23, null], "600 K": [-317, -143, -46, null], "900 K": [-374, -192, -69, null]}}, "conductivity_over_relaxation_time_1e18_per_ohm_m_s": {"300 K": [0.21, 1.9, 12, null], "600 K": [0.19, 1.8, 12, null], "900 K": [0.17, 1.6, 11, null]}, "conductivity_over_relaxation_time_by_axis_1e18_per_ohm_m_s": {"best conducting": {"300 K": [0.23, 2.0, 13, null], "600 K": [0.2, 1.9, 12, null], "900 K": [0.18, 1.7, 12, null]}, "second": {"300 K": [0.22, 1.9, 12, null], "600 K": [0.2, 1.8, 12, null], "900 K": [0.18, 1.7, 12, null]}, "third": {"300 K": [0.2, 1.8, 11, null], "600 K": [0.18, 1.6, 11, null], "900 K": [0.16, 1.5, 10, null]}}, "undoped_seebeck_coefficient_microvolt_per_K": {"600 K": -560, "900 K": -354}, "undoped_seebeck_coefficient_with_scattering_by_density_of_states_microvolt_per_K": {"600 K": -815, "900 K": -531}, "undoped_seebeck_coefficient_by_axis_microvolt_per_K": {"best conducting": {"600 K": -572, "900 K": -365}, "second": {"600 K": -568, "900 K": -362}, "third": {"600 K": -537, "900 K": -335}}, "undoped_conductivity_over_relaxation_time_1e18_per_ohm_m_s": {"600 K": 0.00031, "900 K": 0.015}, "undoped_conductivity_over_relaxation_time_by_axis_1e18_per_ohm_m_s": {"best conducting": {"600 K": 0.00033, "900 K": 0.015}, "second": {"600 K": 0.00032, "900 K": 0.015}, "third": {"600 K": 0.00029, "900 K": 0.014}}, "undoped_carriers_of_each_sign_per_cm3": {"600 K": 1400000000000000.0, "900 K": 7.1e+16}, "fermi_level_above_the_conduction_band_bottom_eV": {"300 K": [0.01, 0.12, 0.46, null], "600 K": [-0.06, 0.1, 0.45, null], "900 K": [-0.14, 0.06, 0.43, null]}, "conductivity_mass_in_electron_masses": {"300 K": [0.13, 0.15, 0.24, null], "600 K": [0.15, 0.16, 0.24, null], "900 K": [0.16, 0.17, 0.25, null]}, "seebeck_mass_in_electron_masses": {"300 K": [0.12, 0.13, 0.17, null], "600 K": [0.13, 0.13, 0.17, null], "900 K": [0.13, 0.14, 0.17, null]}, "highest_power_factor_over_relaxation_time_1e10_W_per_m_K2_s": {"300 K": 1.3, "600 K": 3.6, "900 K": 6.6}, "doping_at_that_power_factor_per_cm3": {"300 K": 4e+18, "600 K": 1e+19, "900 K": 3e+19}, "seebeck_coefficient_at_that_power_factor_microvolt_per_K": {"300 K": -134, "600 K": -134, "900 K": -132}, "gap_of_these_bands_eV": 1.0}, "structure": {"cell": {"a": 8.006, "b": 8.007, "c": 6.958, "beta": 125.06}, "sites": [["Cu", "4a", 0, 0.1088, 0], ["In", "4a", 0.0193, 0.3709, 0.4992], ["Se", "4a", 0.3713, 0.1419, 0.2489], ["S", "4a", 0.401, 0.3873, 0.7497]], "relaxed_in": "r²SCAN", "starting_structure": "a calculated one from the Open Quantum Materials Database"}, "ground_state": {"method": "r²SCAN", "program": "dft", "energy_above_hull_meV_per_atom": 2, "magnetic_order": "none"}, "notes_on_the_results": {"notes": ["The bands are r²SCAN's, corrected by a fit to HSE06's own levels at 70 k-points. Near the edges the fit misses a point that is left out of it by about 9 meV, on average.", "The bands have a gap of 1.00 eV, against a gap of 0.24 eV in r²SCAN with spin–orbit coupling. HSE06 was made self-consistent on a thin k-mesh, which can widen a narrow gap by about 0.05 eV.", "Within 0.3 eV of their bottom, the conduction bands have minima at Γ (one valley). Near the valence band's top the fit misses one of HSE06's own levels by 29 meV.", "The undoped values hang on the gap, and the coefficient above all on the assumption that electrons and holes have the same relaxation time. At 600 and 900 K they hold only for a perfect crystal, since a real one's defects can outnumber so few carriers. At 600 K the coefficient can be tens of μV/K off, since the sums count no state over 18 kT from the Fermi level. At 300 K the gap is too wide for the sums to give them.", "A null Seebeck coefficient at one doping is where the Fermi level would lie over 0.5 eV beyond the gap, which wasn't calculated."]}, "run_times": {"this_property": ["r²SCAN+SOC single point with band energies, 8 runs (8 atoms, 5×5×5 k-mesh): from 27 s (bands at 8 k-points) to 67 s (bands at 102 k-points) on 16 vCPUs (Intel Xeon), summing to 6.4 min.", "Gaussian-process model of a hybrid's correction to the bands, 4 runs: 2 to 4 s each on 4 vCPUs (AMD EPYC), summing to 12 s.", "HSE06+SOC single point with band energies, 3 runs (8 atoms, 16 k-points, light settings): from 2.1 min (bands at 19 k-points) to 4.5 min (bands at 24 k-points) on 16 vCPUs (Intel Xeon), summing to 9.4 min.", "BoltzTraP2, band interpolation and Boltzmann transport (8 atoms, 10 bands, 508 irreducible k-points): 24 s on 4 vCPUs (AMD EPYC).", "BoltzTraP2, band interpolation and search for valleys (8 atoms, 10 bands, 508 irreducible k-points): 21 s on 4 vCPUs (AMD EPYC).", "Together these used 4.3 vCPU-hours."]}}